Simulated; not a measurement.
{"formula": "CsGaSe3", "space_group": "P2_1/c", "property": "band gap", "method": {"name": "HSE06, without phonons or spin–orbit coupling, but for the values that name the coupling", "program": "dft", "known_error": "In our tests on 150 semiconductors to which it gave 1 to 4 eV, HSE06 missed the measured gap by 0.3 eV on average, and was up to about 1 eV too narrow in ionic ones."}, "notes": ["HSE06's band edges were sought on its k-mesh, at points where the ground state's bands lie at or near their edges, and where its own levels pointed to a narrower gap. So a place that symmetry doesn't fix is usually taken from those bands, and is only rough.", "Coordinates of k are in the reciprocal axes of the conventional cell."], "values": {"band_gap_eV": 2.73, "gap_type": "indirect", "valence_top_at": "Γ", "conduction_bottom_at": "near k = (0.11, 0, 0.25)", "least_direct_gap_eV": 2.8, "least_direct_gap_at": "near k = (0.05, 0.02, 0.2)", "band_gap_with_spin_orbit_eV": 2.72}, "structure": {"cell": {"a": 7.633, "b": 12.934, "c": 6.677, "beta": 105.87}, "sites": [["Cs", "4e", 0.2432, 0.0803, 0.2081], ["Ga", "4e", 0.321, 0.7268, 0.3588], ["Se", "4e", 0.0508, 0.6757, 0.8632], ["Se", "4e", 0.2112, 0.5747, 0.153], ["Se", "4e", 0.5025, 0.6702, 0.6908]], "relaxed_in": "r²SCAN+rVV10", "starting_structure": "a measured one from the Crystallography Open Database"}, "measured": ["The measured optical gap is 2.17 eV, at an unstated temperature, by diffuse reflectance, on a powder, taken here to be of the form with space group P2_1/c (Friedrich et al., 2018).", "A measured optical gap includes the effect of vibrations, which usually narrow it, by as much as 1 eV in the widest gaps. The exciton's binding lowers it too, and only some calculations include that. It can lie above a calculated one where the gap is indirect or forbidden, or where it is read from a Tauc plot, which depends on the kind of transition that is assumed."], "ground_state": {"method": "r²SCAN+rVV10", "program": "dft", "energy_above_hull_meV_per_atom": 5, "band_gap_eV": 2.06, "magnetic_order": "none"}, "notes_on_the_results": {"notes": ["At their nearest, the two edges' k-points lie 0.29 Å⁻¹ apart.", "The gap with spin–orbit coupling is HSE06's, less the 0.01 eV that the coupling takes from the gap in r²SCAN on this structure."]}, "run_times": {"this_property": ["HSE06 single point with band energies (20 atoms, 18 k-points, bands at 8 k-points): 38 s on 32 vCPUs (AMD EPYC).", "r²SCAN single point (20 atoms, 20 k-points): 20 s on 4 vCPUs (AMD EPYC).", "r²SCAN single point (20 atoms, 60 k-points): 9 s on 16 vCPUs (AMD EPYC).", "r²SCAN single point with band energies, 3 runs (20 atoms, 20 k-points): from 15 s (bands at 27 k-points) to 22 s (bands at 69 k-points) on 16 vCPUs (AMD EPYC), summing to 54 s.", "r²SCAN+SOC single point with band energies (20 atoms, 20 k-points, with a search for the band edges over many further k-points): 29 s on 16 vCPUs (AMD EPYC).", "Together these used 46 vCPU-minutes.", "Of these, the runs added for a study of the band edges with spin–orbit coupling (methods run: r²SCAN, r²SCAN+SOC) used 26 vCPU-minutes.", "A calculation may also rest on runs that weren't added for it."]}}